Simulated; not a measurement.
{"formula": "NaTl5Br6", "space_group": "C2/m", "property": "effective masses", "method": {"name": "r²SCAN+rVV10 without spin–orbit coupling or phonons, as the bare bands' conductivity masses, averaged over each edge's carriers at 300 K", "program": "The DFT code and BoltzTraP2 26.3.1", "known_error": "Without spin–orbit coupling, masses in compounds of Tl, Pb, Bi, Po or At can be far off, and in our tests on two lead chalcogenides were about four times the measured ones or more."}, "notes": ["A carrier's mass is the harmonic mean over directions.", "The distance to the next band is the least at one k-point, among the states within 0.1 eV of the edge.", "Spin–orbit coupling on its heavy atoms can change the masses markedly.", "Coordinates of k are in the reciprocal axes of the conventional cell.", "The remaining notes are on the crystal's structure and ground state.", "Without spin–orbit coupling, the gap in r²SCAN+rVV10 of a halide of Tl or Pb is typically about 10% too narrow.", "With spin–orbit coupling a gap in r²SCAN+rVV10 is usually too narrow, so it needn't be nearer the real one than the gap without."], "caution": "Some of these results are doubtful; see the notes after them.", "values": {"electron_mass_mₑ": 0.39, "electron_masses_by_direction_mₑ": {"along b": 0.37, "at 17° from the normal to the bc plane": 0.38, "at 17° from c": 0.41}, "electron_density_of_states_mass_mₑ": 0.79, "effective_density_of_conduction_states_at_300_K_per_cm3": 1.7e+19, "conduction_bottom_at": "Γ", "distance_to_the_next_conduction_band_eV": 0.92, "hole_mass_mₑ": 0.91, "hole_masses_by_direction_mₑ": {"at 13° from [10−1]": 0.55, "at 12° from [101]": 1.1, "along b": 1.6}, "hole_density_of_states_mass_mₑ": 1.3, "effective_density_of_valence_states_at_300_K_per_cm3": 3.8e+19, "valence_top_at": "zone-boundary point k = (0, 1, 0)", "distance_to_the_next_valence_band_eV": 0.15}, "structure": {"cell": {"a": 8.046, "b": 13.568, "c": 7.907, "beta": 108.93}, "sites": [["Na", "2a", 0, 0, 0], ["Tl", "2d", 0, 0.5, 0.5], ["Tl", "4g", 0, 0.3375, 0], ["Tl", "4h", 0, 0.176, 0.5], ["Br", "4i", 0.223, 0, 0.7452], ["Br", "8j", 0.2273, 0.154, 0.2284]], "relaxed_in": "r²SCAN+rVV10", "starting_structure": "a calculated one from the Alexandria database"}, "ground_state": {"method": "r²SCAN+rVV10", "program": "dft", "energy_above_hull_meV_per_atom": 35, "magnetic_order": "none"}, "notes_on_the_results": {"notes": ["HSE06 puts the conduction bottom at zone-boundary point k = (0.5, 0.5, −0.5), so the electrons' masses may differ from these.", "With spin–orbit coupling the conduction bottom is at the zone-boundary point k = (0.5, 0.5, −0.5), so the electrons' masses may differ from these."]}, "run_times": {"this_property": ["r²SCAN+rVV10 single point with band energies, 6 runs (12 atoms, 3×3×3 k-mesh): from 6 s (bands at 46 k-points) to 35 s (bands at 258 k-points) on 16 vCPUs, summing to 1.9 min.", "BoltzTraP2, band interpolation and Boltzmann transport (12 atoms, 3 bands, 690 irreducible k-points): 17 s on 4 vCPUs (AMD EPYC).", "Together these used 31 vCPU-minutes."]}}